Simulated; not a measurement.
{"material": "amorphous SiO₂/largely crystalline HfO₂ with an oxide layer of 75% Tb and 25% P", "family": "dipole layers between amorphous silica and largely crystalline hafnia", "design": {"dopant": "Tb", "codopant": "P", "share": 25}, "added_cations_1e14_per_cm2": {"P": 1.81, "Tb": 5.44}, "method": "Learned potentials made this structure. NEP89 quenched the two films, and PET-MAD relaxed them, and then, with every mass set to 25 u, melted the middle of the stack at 5000 K, held it at 3200 K for 4.5 ps, cooled it to 1400 K in 9 ps and then to 100 K, and relaxed it. r²SCAN in our DFT code at 500 eV (PAW, Γ point, dipole correction) then relaxed it for up to 12 steps, towards 0.12 eV/Å. Atoms tagged 0 stayed where the potentials put them, and those tagged 2 moved as one body. The undoped stacks' and crystalline oxides' values were calculated beforehand in our DFT code, with the same PAW files. A threshold shift is the vacuum step of a blank, which is the same stack with a layer of HfO₂, less this stack's. The learned potential is poor for open 4f shells, so it melted Y in place of Tb, and only the DFT relaxation tells the two apart. There Tb is trivalent, with its 4f electrons held in the core, so their levels are left out of the gap. In trials with P alone, no chain of bonds joined the silica to the hafnia in 3 of 16 cells. The shift of such a cell is that of two separate faces with the oxide between them, and not of a bonded gate stack.", "check_against_measurements": "This method missed its check: for six elements, differences between mean shifts were 0.32 V off, where 0.25 was allowed and predicting no change gives 0.44. That supports a large change's direction, and not its size. The other quantities are unchecked. No measured shift was compared for P. No measured shift was compared for Tb.", "limits": "There is no silicon channel, gate metal or fixed charge, and the layer was put at the interface by hand. The potentials have no explicit long-range electrostatics. PET-MAD's energies favour large dipoles more than r²SCAN's do, so it probably exaggerates differences between layers. The slab's free faces can set its gap. The melt's height is fixed by an assumed volume for each oxide, which the added thickness mostly repeats.", "note": "This is one small glass. Its step scatters from glass to glass by 0.6 to 1.2 V, depending on the layer, so only the mean of many is a prediction. A state's shares are as our DFT code divides it among the atoms, and another division would give other shares.", "caution": "Some of these results are doubtful; see the notes after them.", "zero_of_the_shifts": "The blank only adds HfO₂ to HfO₂, which should shift nothing, yet its vacuum step lies 0.26 ± 0.05 V from that of the stack with no layer, for an unknown cause. So the zero of these shifts is unsure by about that much, and those from the blank were mostly more negative than the measured ones.", "threshold_shift_of_all_cells_V": {"mean": -0.314, "standard_error": 0.079, "cells": 126, "mean_from_the_stack_with_no_layer": -0.048}, "r2SCAN": {"vacuum_step_hafnia_less_silica_eV": -2.782, "slab_gap_eV": 3.619, "highest_filled_state_shares": {"O": 0.96, "Si": 0.03, "Hf": 0.0, "P": 0.0, "Tb": 0.0}, "lowest_empty_state_shares": {"O": 0.47, "Si": 0.0, "Hf": 0.53, "P": 0.0, "Tb": 0.0}, "threshold_shift_V": 1.005, "largest_force_left_eV_per_angstrom": 0.3, "dopants": {"P": {"effective_coordination_number": 3.95, "oxygen_bond_angstrom": 1.543, "share_of_its_oxygens_on_Si": 0.0, "share_of_its_oxygens_on_Hf": 0.38}, "Tb": {"effective_coordination_number": 5.72, "oxygen_bond_angstrom": 2.301, "share_of_its_oxygens_on_Si": 0.29, "share_of_its_oxygens_on_Hf": 0.65}}, "Si_O_Si_bridges": 44, "oxygens_on_one_Si": 9, "O_O_bonds": 0}, "structure_from_the_learned_potentials": {"cell_angstrom": [10.5, 10.5, 30.0], "elements": "O O Si O Si Si Si O O O O Si O O O O O O O Si O Si O Si O Si Si O O Si O Si O O O O O Si O O Si O Si Si O O Si O O O O Si Si O O O Si O Si O O O O O O O O Si O Si Si O O O O O Hf O O Hf Hf Hf O O Hf O O O O O Hf O O Hf Hf Hf Hf O O O O O Hf O Hf O O O Hf O O O O O O O Hf Hf Hf Hf Hf O Hf Hf O O O O O O Hf O O Hf O O O Hf O O Hf O O O O O O O O O O O P O Tb Tb O O Tb O Tb O Tb P O Tb", "tags": "1010111001001001011010101001001001000011101110100000010011100111011000101121211111112112222112121211112112212112222211111121211111112111122111111111111111111111111111", "positions_angstrom": [[3.44, 1.108, 9.94], [4.858, 1.587, 7.67], [4.713, 6.542, 9.562], [4.294, 5.002, 6.748], [1.83, 2.247, 12.343], [4.175, 0.774, 11.326], [2.078, 2.657, 15.418], [9.667, 4.363, 6.152], [8.791, 8.791, 8.296], [5.558, 1.56, 11.261], [9.619, 6.216, 7.816], [8.195, 3.984, 6.773], [3.678, 5.452, 10.176], [8.882, 0.385, 5.201], [7.023, 5.058, 6.417], [9.587, 2.711, 10.48], [2.601, 3.229, 5.936], [3.126, 1.197, 12.53], [7.165, 3.618, 10.807], [2.325, 1.642, 6.037], [2.965, 4.032, 15.767], [7.65, 1.052, 6.047], [5.22, 7.353, 10.861], [9.894, 7.629, 8.552], [0.143, 9.528, 16.639], [5.708, 5.776, 7.005], [1.197, 8.036, 6.276], [8.032, 1.363, 11.929], [0.794, 8.129, 7.874], [0.125, 5.529, 6.722], [9.512, 10.009, 12.078], [8.999, 10.402, 8.301], [2.305, 1.253, 7.64], [7.288, 3.63, 16.021], [0.942, 1.291, 5.294], [7.701, 0.554, 7.599], [5.988, 5.991, 8.592], [3.509, 1.893, 8.547], [1.257, 5.772, 11.261], [10.064, 7.311, 12.562], [6.766, 2.465, 11.868], [0.524, 9.231, 5.424], [10.234, 8.873, 13.089], [5.219, 8.396, 12.099], [2.303, 3.406, 11.33], [8.339, 3.732, 8.37], [2.681, 5.005, 11.403], [3.242, 3.494, 8.556], [4.696, 9.592, 7.113], [5.389, 7.23, 6.343], [7.774, 2.646, 5.994], [4.857, 0.524, 6.412], [4.173, 8.086, 7.021], [9.196, 5.275, 10.68], [3.883, 7.493, 8.514], [3.593, 0.827, 5.428], [8.598, 3.879, 10.024], [4.444, 7.951, 13.495], [10.276, 6.402, 11.215], [1.544, 5.079, 7.382], [6.196, 0.616, 5.513], [0.571, 1.386, 11.86], [4.298, 9.7, 11.663], [10.181, 7.555, 10.102], [0.556, 6.672, 5.655], [9.309, 0.356, 9.78], [6.336, 2.868, 13.355], [10.387, 0.167, 5.781], [2.803, 8.039, 6.16], [2.924, 4.26, 7.151], [9.584, 1.16, 11.155], [10.269, 0.291, 7.391], [5.153, 2.799, 21.509], [8.53, 1.003, 22.033], [6.161, 4.548, 22.975], [8.295, 1.292, 14.573], [1.886, 6.294, 23.952], [2.581, 6.25, 22.043], [5.84, 0.191, 14.148], [3.866, 4.422, 17.629], [6.569, 6.397, 18.267], [6.41, 1.816, 15.087], [5.118, 2.502, 16.741], [8.514, 8.05, 21.953], [9.571, 1.045, 23.73], [7.668, 9.888, 20.2], [2.599, 9.759, 22.06], [6.16, 1.047, 22.983], [8.357, 2.795, 24.077], [3.216, 8.046, 23.914], [7.049, 6.3, 22.357], [9.125, 9.104, 14.299], [3.39, 5.267, 12.809], [1.886, 9.791, 23.956], [4.1, 8.029, 22.043], [7.05, 2.796, 22.358], [3.982, 1.036, 17.701], [8.355, 6.29, 24.072], [7.626, 6.263, 20.155], [2.595, 10.156, 18.285], [9.086, 1.543, 18.296], [10.31, 9.545, 19.967], [9.573, 4.546, 23.717], [6.735, 8.8, 12.341], [9.193, 4.691, 20.069], [3.212, 1.044, 23.903], [0.135, 2.788, 23.014], [7.985, 2.843, 20.357], [7.05, 9.798, 22.36], [8.523, 4.651, 22.027], [0.64, 4.201, 20.197], [8.355, 9.792, 24.083], [0.134, 6.293, 23.016], [0.134, 9.791, 23.025], [6.159, 8.047, 22.984], [0.846, 4.541, 24.79], [4.181, 4.564, 22.081], [4.206, 1.034, 22.095], [7.762, 10.185, 13.311], [1.796, 6.135, 19.944], [9.259, 0.901, 20.101], [4.864, 9.792, 16.988], [9.572, 8.046, 23.726], [8.93, 8.083, 19.906], [3.214, 4.547, 23.902], [5.111, 6.317, 21.517], [5.67, 0.969, 18.906], [7.986, 8.173, 18.184], [0.712, 1.317, 20.346], [5.738, 4.566, 18.571], [6.553, 9.795, 18.173], [5.1, 9.761, 21.542], [0.846, 1.046, 24.799], [2.122, 2.788, 20.13], [4.586, 6.215, 16.825], [0.632, 2.726, 16.216], [2.858, 2.707, 18.259], [1.885, 2.793, 23.95], [0.845, 8.04, 24.797], [5.532, 7.997, 18.812], [1.846, 9.932, 20.067], [3.287, 4.584, 20.168], [7.297, 0.612, 16.81], [2.702, 2.831, 22.104], [2.168, 5.504, 18.078], [1.249, 9.279, 13.457], [10.284, 6.549, 20.021], [3.252, 1.027, 20.284], [1.63, 2.768, 13.854], [2.89, 7.978, 20.161], [8.907, 4.495, 18.158], [7.438, 6.111, 16.51], [7.583, 5.04, 15.391], [0.233, 6.994, 16.156], [3.148, 9.81, 14.197], [4.431, 5.92, 14.459], [2.87, 1.23, 15.699], [6.53, 5.392, 14.351], [3.586, 8.107, 17.806], [2.318, 8.414, 15.959], [7.038, 2.725, 18.172], [9.04, 4.995, 14.967], [9.568, 0.846, 16.247], [0.921, 8.226, 16.708], [1.287, 7.951, 18.205], [10.474, 4.882, 16.623]]}, "structure_after_r2SCAN": {"cell_angstrom": [10.5, 10.5, 30.0], "elements": "O O Si O Si Si Si O O O O Si O O O O O O O Si O Si O Si O Si Si O O Si O Si O O O O O Si O O Si O Si Si O O Si O O O O Si Si O O O Si O Si O O O O O O O O Si O Si Si O O O O O Hf O O Hf Hf Hf O O Hf O O O O O Hf O O Hf Hf Hf Hf O O O O O Hf O Hf O O O Hf O O O O O O O Hf Hf Hf Hf Hf O Hf Hf O O O O O O Hf O O Hf O O O Hf O O Hf O O O O O O O O O O O P O Tb Tb O O Tb O Tb O Tb P O Tb", "tags": "1010111001001001011010101001001001000011101110100000010011100111011000101121211111112112222112121211112112212112222211111121211111112111122111111111111111111111111111", "positions_angstrom": [[3.46, 1.048, 9.908], [4.858, 1.587, 7.67], [4.728, 6.542, 9.536], [4.294, 5.002, 6.748], [1.96, 2.242, 12.295], [4.251, 0.724, 11.255], [2.364, 2.609, 15.341], [9.667, 4.363, 6.152], [8.791, 8.791, 8.296], [5.631, 1.507, 11.161], [9.619, 6.216, 7.816], [8.195, 3.984, 6.773], [3.696, 5.46, 10.15], [8.882, 0.385, 5.201], [7.023, 5.058, 6.417], [9.653, 2.738, 10.456], [2.601, 3.229, 5.936], [3.228, 1.159, 12.472], [7.211, 3.586, 10.783], [2.325, 1.642, 6.037], [3.309, 3.96, 15.675], [7.65, 1.052, 6.047], [5.299, 7.329, 10.817], [9.894, 7.629, 8.552], [0.542, 9.295, 16.393], [5.708, 5.776, 7.005], [1.197, 8.036, 6.276], [8.106, 1.308, 11.844], [0.794, 8.129, 7.874], [0.125, 5.529, 6.722], [9.686, 9.992, 12.04], [8.999, 10.402, 8.301], [2.305, 1.253, 7.64], [7.46, 3.59, 15.808], [0.942, 1.291, 5.294], [7.701, 0.554, 7.599], [5.988, 5.991, 8.592], [3.509, 1.893, 8.547], [1.239, 5.694, 11.176], [10.174, 7.305, 12.563], [6.83, 2.397, 11.793], [0.524, 9.231, 5.424], [10.413, 8.869, 13.051], [5.38, 8.365, 12.036], [2.43, 3.381, 11.269], [8.339, 3.732, 8.37], [2.691, 5.001, 11.347], [3.242, 3.494, 8.556], [4.696, 9.592, 7.113], [5.389, 7.23, 6.343], [7.774, 2.646, 5.994], [4.857, 0.524, 6.412], [4.173, 8.086, 7.021], [9.179, 5.286, 10.688], [3.883, 7.493, 8.514], [3.593, 0.827, 5.428], [8.632, 3.887, 10.004], [4.67, 7.929, 13.451], [10.29, 6.389, 11.197], [1.544, 5.079, 7.382], [6.196, 0.616, 5.513], [0.647, 1.44, 11.858], [4.417, 9.667, 11.657], [10.184, 7.555, 10.104], [0.556, 6.672, 5.655], [9.381, 0.36, 9.761], [6.395, 2.772, 13.287], [10.387, 0.167, 5.781], [2.803, 8.039, 6.16], [2.924, 4.26, 7.151], [9.682, 1.188, 11.108], [10.269, 0.291, 7.391], [5.598, 2.71, 21.28], [8.962, 0.897, 21.807], [6.6, 4.459, 22.738], [8.456, 1.267, 14.416], [2.325, 6.205, 23.715], [3.009, 6.166, 21.815], [5.982, 0.098, 14.066], [4.331, 4.299, 17.519], [6.952, 6.28, 17.949], [6.578, 1.714, 14.992], [5.426, 2.366, 16.73], [8.956, 7.949, 21.727], [10.01, 0.956, 23.493], [8.08, 9.758, 19.994], [3.045, 9.723, 21.839], [6.598, 0.958, 22.746], [8.796, 2.706, 23.84], [3.655, 7.957, 23.677], [7.488, 6.211, 22.12], [9.32, 9.159, 14.29], [3.328, 5.325, 12.771], [2.325, 9.702, 23.719], [4.538, 7.946, 21.811], [7.488, 2.707, 22.121], [4.328, 0.932, 17.778], [8.794, 6.201, 23.836], [8.031, 6.171, 19.929], [2.862, 10.034, 18.074], [9.467, 1.333, 18.051], [10.697, 9.429, 19.749], [10.012, 4.457, 23.48], [6.909, 8.773, 12.199], [9.574, 4.61, 19.821], [3.651, 0.954, 23.666], [0.574, 2.698, 22.777], [8.434, 2.731, 20.15], [7.488, 9.708, 22.124], [8.964, 4.556, 21.793], [1.035, 4.134, 19.922], [8.794, 9.702, 23.846], [0.573, 6.204, 22.78], [0.572, 9.702, 22.788], [6.598, 7.958, 22.747], [1.285, 4.452, 24.553], [4.622, 4.468, 21.849], [4.64, 0.945, 21.846], [7.919, 10.126, 13.206], [2.193, 6.057, 19.76], [9.671, 0.778, 19.865], [5.179, 9.727, 16.951], [10.01, 7.957, 23.489], [9.317, 7.961, 19.652], [3.653, 4.458, 23.665], [5.535, 6.229, 21.309], [6.113, 0.852, 18.839], [8.374, 8.064, 17.927], [1.107, 1.205, 20.179], [6.19, 4.455, 18.442], [6.91, 9.682, 18.02], [5.537, 9.67, 21.314], [1.285, 0.957, 24.562], [2.47, 2.706, 19.942], [5.154, 6.103, 16.715], [0.886, 2.658, 16.091], [3.161, 2.661, 18.082], [2.324, 2.704, 23.713], [1.284, 7.951, 24.56], [5.955, 7.856, 18.656], [2.204, 9.822, 19.865], [3.694, 4.439, 19.994], [7.586, 0.497, 16.632], [3.142, 2.697, 21.883], [2.901, 5.655, 17.982], [1.42, 9.266, 13.432], [10.667, 6.444, 19.806], [3.698, 0.944, 19.972], [1.852, 2.804, 13.799], [3.277, 7.927, 19.979], [9.169, 4.354, 17.939], [7.912, 6.001, 16.182], [7.699, 4.943, 15.045], [0.619, 6.747, 15.967], [3.4, 9.806, 14.1], [4.433, 5.929, 14.405], [3.149, 1.183, 15.56], [6.531, 5.349, 14.178], [3.961, 7.927, 17.677], [2.71, 8.125, 15.778], [7.441, 2.592, 17.985], [9.07, 4.792, 14.38], [9.841, 0.57, 15.95], [1.297, 7.993, 16.517], [1.607, 7.782, 18.03], [10.39, 4.703, 16.104]]}, "notes_on_the_results": {"known_limit": "Where our DFT code holds a lanthanide's 4f shell in the core, it uses pslibrary's PAW files with an added f projector. That projector was set by agreement with VASP, so a repeat in VASP isn't wholly independent. "}, "run_times": ["melt and quench of 2 cells with the learned potential PET-MAD, 64 runs (166 atoms): 2,420 to 5,360 s each on 4 vCPUs (AMD EPYC, Intel Xeon).", "r²SCAN relaxation in our DFT code, 128 runs (166 atoms): 146 to 1,028 s each on 16 vCPUs (AMD EPYC, Intel Xeon).", "HSE06 single point in our DFT code, 4 runs (166 atoms): 544 to 955 s each on 16 vCPUs (AMD EPYC, Intel Xeon)."]}